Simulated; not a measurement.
{"formula": "La8CoNi2", "space_group": "C2/m", "property": "magnetic moments under pressure", "method": {"name": "r²SCAN, from cells of slightly less and more volume with the shape and atoms relaxed, at 0 K", "program": "dft", "known_error": "In our tests of r²SCAN on three strongly magnetic metals, the net moment's fall with pressure was within 12% of the measured one in two of them, but three times too small in YFe₂, and in 29 crystals whose d ln m/d ln V was 1 or more, another meta-GGA found no magnetic order in half, and typically differed by a factor of two in the rest."}, "notes": ["The remaining notes are on the crystal's structure and ground state.", "r²SCAN puts the magnetic metals Cr, Fe and Co too low in energy beside many of their compounds, so one that has been made can seem unstable, most of all where that element is among its competing phases."], "caution": "The crystal's structure or ground state is in some doubt; see the notes after the results.", "structure": {"cell": {"a": 19.528, "b": 3.868, "c": 9.026, "beta": 93.48}, "sites": [["La", "4i", 0.1007, 0, 0.5467], ["La", "4i", 0.1547, 0, 0.9676], ["La", "4i", 0.2739, 0, 0.6677], ["La", "4i", 0.4883, 0, 0.8053], ["Co", "2a", 0, 0, 0], ["Ni", "4i", 0.33, 0, 0.27]], "relaxed_in": "r²SCAN", "starting_structure": "a calculated one from the Alexandria database"}, "values": {"log_moment_slope_with_log_volume": 6.05, "hydrostatic_bulk_modulus_GPa": 24.6}, "ground_state": {"method": "r²SCAN", "program": "dft", "energy_above_hull_meV_per_atom": 39, "magnetic_order": "ferrimagnetic", "kind_of_order_is_decided_in_this_method": false}, "notes_on_the_results": {"notes": ["With 2% less and more volume (steps of 0.02 in ln V), and the shape and atoms relaxed, in the same magnetic order, the pressure changes by +0.51 and −0.48 GPa, which is a bulk modulus of 24.6 GPa. Each 1% of volume changes a by 0.37%, b by 0.16% and c by 0.47%, and the angles too.", "The integral of the spin density's size, which is 0.18 μB per atom, changes by −14.96% when squeezed and by +9.25% when stretched, so d ln m/d ln V is 6.05. The net moment changes by −0.056 and +0.039 μB per formula unit.", "The remaining notes are on the crystal's structure and ground state.", "The magnetic order is undecided, since the lowest states are too close to rank with confidence. DFT often gives a metal weak moments that the real one lacks, so this one's may not be real."]}, "run_times": {"this_property": ["r²SCAN relaxation in a fixed cell, 9 runs (11 atoms, 270 k-points, spin-polarised): from 3.4 min to 9.7 min (both of those: 4 steps) on 16 vCPUs, summing to 65 min."]}}